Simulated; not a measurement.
{"formula": "La2Si2I", "space_group": "Imma", "property": "plasma frequency and Fermi velocity", "method": {"name": "r²SCAN+rVV10", "program": "The DFT code and BoltzTraP2 26.3.1", "known_error": "In our tests on 28 metals, its plasma frequencies missed the measured ones by 13% in the median and were mostly too high, most of all in the magnets Fe and FeSn, at 1.7 and 2.6 times the measured."}, "notes": ["BoltzTraP2 interpolated the bands from 6431 irreducible k-points. The sums over the Fermi surface are at 300 K, without spin–orbit coupling. The plasma frequency is Drude's, unscreened. All electrons are taken to have one mean free path λ, which isn't calculated. Correlations that make electrons heavier are left out."], "values": {"plasma_frequency_eV": 2.62, "rms_fermi_velocity_1e5_m_per_s": 5.02, "resistivity_times_mean_free_path_1e-16_ohm_m2": 39.3, "lowest_plasma_frequency_eV": 1.14, "highest_plasma_frequency_eV": 3.65, "resistivity_times_mean_free_path_along_best_axis_1e-16_ohm_m2": 21.7, "resistivity_times_mean_free_path_along_worst_axis_1e-16_ohm_m2": 180}, "structure": {"cell": {"a": 8.344, "b": 17.814, "c": 3.943}, "sites": [["La", "8g", 0.25, 0.0995, 0.25], ["Si", "8h", 0, 0.0385, 0.75], ["I", "4e", 0, 0.25, 0.2423]], "relaxed_in": "r²SCAN+rVV10", "starting_structure": "a calculated one from the Alexandria database"}, "ground_state": {"method": "r²SCAN+rVV10", "program": "dft", "energy_above_hull_meV_per_atom": 33, "magnetic_order": "none"}, "notes_on_the_results": {"notes": ["The plasma frequency is 3.65 eV along a, 2.43 along c and 1.14 along b, with a root mean square of 2.62. On their own k-mesh, these sums have 0.30 states per eV and atom at the Fermi level.", "The resistivity times λ is 21.7 × 10⁻¹⁶ Ω m² along a, 40.8 along c and 180 along b, with a harmonic mean of 39.3."]}, "run_times": {"this_property": ["r²SCAN+rVV10 single point with band energies, 14 runs (10 atoms, 160 k-points): from 8 s (bands at 60 k-points) to 73 s (bands at 2,144 k-points) on 16 vCPUs, summing to 8.2 min.", "BoltzTraP2, band interpolation and Boltzmann transport, 5 runs (10 atoms, 4 bands): from 2 s (60 irreducible k-points) to 28 s (2,428 irreducible k-points) on 4 vCPUs (Intel Xeon), summing to 40 s.", "BoltzTraP2, band interpolation and Boltzmann transport (10 atoms, 4 bands, 6,431 irreducible k-points): 2.7 min on 32 vCPUs (AMD EPYC).", "Together these used 3.7 vCPU-hours."]}}